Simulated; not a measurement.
{"formula": "HoNiBi", "space_group": "F-43m", "property": "Pockels effect", "method": {"name": "r²SCAN perturbation theory for χ⁽²⁾, the Raman tensors, the Born charges and the vibrations at Γ, in a clamped cell at 0 K and at low optical frequency", "program": "Our DFT code, with our own scripts for combining those by Veithen, Gonze and Ghosez's formula", "known_error": "The error of these figures isn't known, since our tests against measurement counted no such run."}, "notes": ["A direction in square brackets is a lattice vector's.", "If spin–orbit coupling, which this response leaves out, makes the real gap narrower than r²SCAN's is without it, the electrons' response is probably larger, and if it closes or inverts the gap these values don't hold.", "The remaining notes are on the crystal's structure and ground state.", "Ho is calculated as trivalent, with its 4f electrons held in the core, so their moment and levels are left out. Its PAW file is pslibrary's, regenerated with an added f projector that was set by agreement with VASP.", "Without spin–orbit coupling, the gap in r²SCAN of a compound of Pb, Bi or Po can be far wider than the real one, as it is in PbTe and Bi₂Te₃.", "The ground state's values with spin–orbit coupling are our DFT code's without it, plus the changes that VASP finds in r²SCAN, since our DFT code can't add it with our PAW files that hold 4f electrons in the core."], "caution": "The crystal's structure or ground state is in some doubt; see the notes after the results.", "structure": {"cell": {"a": 6.407}, "sites": [["Ho", "4a", 0, 0, 0], ["Ni", "4c", 0.25, 0.25, 0.25], ["Bi", "4b", 0.5, 0.5, 0.5]], "relaxed_in": "r²SCAN", "starting_structure": "a calculated one from the Materials Project"}, "values": {"largest_r_pm_per_V": null, "largest_n3r_pm_per_V": null, "largest_n3r_over_the_permittivity_along_the_field_pm_per_V": null}, "ground_state": {"method": "r²SCAN", "program": "our DFT code", "energy_above_hull_meV_per_atom": 0, "magnetic_order_without_4f_moments": "none"}, "notes_on_the_results": {"notes": ["This run failed a check, so its figures are only in these notes, as calculated, and aren't given as values. In r²SCAN the gap is only 0.30 eV, just under our limit of 0.3 eV, below which a response of third order may be far off.", "The electrons' response keeps r²SCAN's own gap, which is about 0.3 eV on its k-mesh, though a mesh can miss the band edges. The cell is clamped, as above its acoustic resonances, so the part that a piezoelectric strain adds is left out.", "r in pm/V, with its electrons' and its ions' parts in brackets, and x, y and z along a, b and c: r₄₁ = +8.55 (+9.29, −0.75), and symmetry gives the rest.", "The largest coefficient for any polarisation of the light and direction of the field is 9.87 pm/V, for light polarised along [111] and a field along [111]. The clamped permittivity along that field is 22.7.", "Of that coefficient, taken as positive, the electrons give +10.7 pm/V and the ions −0.86. The ions' largest parts come from the vibrations at 168 cm⁻¹ (−1.15 pm/V, with its kinetic energy 85% on Ni and 12% on Ho) and 134 cm⁻¹ (+0.29 pm/V, with 50% on Ho and 48% on Bi).", "The electrons' refractive index n at low frequency is 4.455. A field E changes the refractive index n by −n³rE/2.", "The product n³r reaches 873 pm/V, for about the same light and field as r.", "The ratio of n³r to the clamped permittivity along the field reaches 38.4 pm/V, for about the same light and field as r.", "The remaining notes are on the crystal's structure and ground state.", "The ground state's band edges weren't searched for again with spin–orbit coupling, so its gap with that may be too wide."]}, "run_times": {"this_property": ["Our DFT code, r²SCAN DFPT Raman tensors and χ⁽²⁾ with their ground state (3 atoms, 5×5×5 k-mesh, 8×8×8 non-uniform k-mesh for the field's response in a reduced basis): 2.4 min on 16 vCPUs (AMD EPYC).", "Our DFT code, r²SCAN DFPT Γ-point phonons, permittivity and Born charges with their ground state (3 atoms, 7×7×7 k-mesh, 10×10×10 non-uniform k-mesh for the field's response in a reduced basis): 1.9 min on 4 vCPUs (AMD EPYC).", "Together these used 46 vCPU-minutes."]}}